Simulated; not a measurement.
{"formula": "CsAg2TiCl8", "space_group": "P-1", "property": "electric field gradients and quadrupole couplings", "method": {"name": "r²SCAN+rVV10", "program": "dft", "known_error": "In our tests on 74 crystals, none a known magnet or with a U, 83 quadrupole couplings lay typically 10% from the measured ones, but small ones can be far off, and in four salts with nearly degenerate d orbitals Fe's Mössbauer splittings were mostly 1.6 to 3 times too large."}, "notes": ["The gradients are for atoms at rest. Vzz is the tensor's principal value of largest size. A coupling is the size of eQVzz/h, for the isotope's tabulated quadrupole moment Q (Stone, IAEA, INDC(NDS)-0833, 2021). A site's number counts its element's sites in the structure's order.", "The gradients are those of the magnetic state, whose order, uneven filling of the orbitals or slight distortion can give a site a gradient or an asymmetry that the structure's symmetry forbids. Where it makes a site's atoms differ, the largest is given. An NQR line leaves out the hyperfine field of that order, which would split it.", "The remaining notes are on the crystal's structure and ground state.", "r²SCAN+rVV10 can choose the wrong magnetic order, or give one to a crystal that really has none."], "caution": "Some of these results are doubtful; see the notes after them.", "structure": {"cell": {"a": 6.276, "b": 6.685, "c": 8.035, "alpha": 74.76, "beta": 84.64, "gamma": 90.33}, "sites": [["Cs", "1a", 0, 0, 0], ["Ag", "2i", 0.4412, 0.4917, 0.2107], ["Ti", "1g", 0, 0.5, 0.5], ["Cl", "2i", 0.0987, 0.5192, 0.7715], ["Cl", "2i", 0.274, 0.7479, 0.365], ["Cl", "2i", 0.2343, 0.2303, 0.4991], ["Cl", "2i", 0.4911, 0.2133, 0.0657]], "relaxed_in": "r²SCAN+rVV10", "starting_structure": "a calculated one from the Alexandria database"}, "values": {"sites": {"Cs": {"Vzz_1e21_V_per_m2": 5.93, "asymmetry": 0.52, "isotope": "133Cs", "quadrupole_coupling_size_MHz": 0.492, "highest_NQR_line_MHz": 0.103}, "Ag": {"Vzz_1e21_V_per_m2": -2.87, "asymmetry": 0.96}, "Ti": {"Vzz_1e21_V_per_m2": 1.14, "asymmetry": 0.65, "isotope": "49Ti", "quadrupole_coupling_size_MHz": 6.8, "highest_NQR_line_MHz": 1.39}, "Cl1": {"Vzz_1e21_V_per_m2": 7.78, "asymmetry": 0.6, "Vzz_axis": "towards a neighbouring Ti", "isotope": "35Cl", "quadrupole_coupling_size_MHz": 15.4, "highest_NQR_line_MHz": 8.13}, "Cl2": {"Vzz_1e21_V_per_m2": -8.21, "asymmetry": 0.21, "Vzz_axis": "at 90° to its shortest bond (to Ti)", "isotope": "35Cl", "quadrupole_coupling_size_MHz": 16.2, "highest_NQR_line_MHz": 8.17}, "Cl3": {"Vzz_1e21_V_per_m2": -7.94, "asymmetry": 0.31, "Vzz_axis": "at 90° to its shortest bond (to Ti)", "isotope": "35Cl", "quadrupole_coupling_size_MHz": 15.7, "highest_NQR_line_MHz": 7.97}, "Cl4": {"Vzz_1e21_V_per_m2": 13.8, "asymmetry": 0.63, "Vzz_axis": "at 37° to its shortest bond (to Ag)", "isotope": "35Cl", "quadrupole_coupling_size_MHz": 27.4, "highest_NQR_line_MHz": 14.6}}}, "ground_state": {"method": "r²SCAN+rVV10", "program": "dft", "energy_above_hull_meV_per_atom": 64, "magnetic_order": "antiferromagnetic"}, "notes_on_the_results": {"notes": ["By Löwdin's projections, Cl2's p orbital along the axis of Vzz holds 1.87 electrons, and the two across it 1.76 each on average; Cl3's p orbital along the axis of Vzz holds 1.88 electrons, and the two across it 1.76 each on average; Cl4's p orbital along the axis of Vzz holds 1.68 electrons, and the two across it 1.89 each on average. These counts move charge from anions to cations, so they compare only between sites with like neighbours, and to about 0.03 electron. In our tests such counts followed large changes of a gradient, but not always those of about 10%.", "Where the asymmetry is near 1, Vzz's sign and axis say little.", "The remaining notes are on the crystal's structure and ground state.", "In r²SCAN+rVV10, a gap as narrow as this crystal's is often half the real one, or less."]}, "run_times": {"this_property": ["r²SCAN+rVV10 single point with electric field gradients (24 atoms, 144 k-points, spin-polarised): 97 s on 16 vCPUs (Intel Xeon).", "r²SCAN+rVV10 single point (24 atoms, 144 k-points, spin-polarised): 3.8 min on 16 vCPUs (Intel Xeon).", "Together these used 86 vCPU-minutes."]}}